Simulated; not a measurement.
{"formula": "Sr2OsO5", "space_group": "Pnma", "property": "magnetic ordering temperature, exchange couplings and magnons", "method": {"name": "r²SCAN linear response, with a classical Monte Carlo", "program": "The DFT code and UppASD 6.0.2", "known_error": "On insulators it came within a fifth of the measured ordering temperature for 10 of 16 in our first test, but within a quarter for only 3 of 11 in a second, where it gave 0.5 to 5 times the measured one."}, "notes": ["These values belong to the calculated collinear order, which may well not be the real one, and another order would have others.", "The spins are turned slightly, with all the electrons free to relax, and the energy is mapped on E = −Σ J e·e over pairs of unit vectors, so a positive J favours parallel spins.", "The response is on a k-mesh of 45 points, with 652 empty bands and a smearing of 0.05 eV.", "The model leaves out anisotropy, which can hold a collinear order against a small gain.", "The Curie–Weiss temperature is much rougher than an ordering temperature, and can have the wrong sign where couplings compete.", "A coupling's neighbours are the number of such pairs that an atom of its first site has, on average.", "With the same couplings, quantum spins S would have mean-field and Curie–Weiss temperatures (S + 1)/S times as large as these classical ones.", "An element's sites are numbered as they come in the structure.", "The values leave out spin–orbit coupling.", "The remaining notes are on the crystal's structure and ground state.", "The ground state's band edges weren't searched for again with spin–orbit coupling, so its gap with that may be too wide. The ground state's two gaps alone don't show whether spin–orbit coupling has inverted the bands.", "The magnetic orders were compared without spin–orbit coupling, which is strong on Os, and can change which is lowest.", "r²SCAN can choose the wrong magnetic order, or give one to a crystal that really has none."], "caution": "Some of these results are doubtful; see the notes after them.", "values": {"neel_temperature_K": null, "mean_field_temperature_K": null, "curie_weiss_temperature_K": -85, "model_keeps_the_order": false, "magnon_bandwidth_meV": null, "mean_spins_with_what_they_induce_μB": {"Os": 1.71}, "chief_couplings": [{"pair": "Os–Os", "distance_Å": 3.94, "neighbours": 1, "spins": "opposed", "J_meV": -32.2}, {"pair": "Os–Os", "distance_Å": 3.94, "neighbours": 1, "spins": "parallel", "J_meV": 26.4}, {"pair": "Os–Os", "distance_Å": 5.42, "neighbours": 2, "spins": "opposed", "J_meV": -4.6}, {"pair": "Os–Os", "distance_Å": 5.58, "neighbours": 1, "spins": "opposed", "J_meV": -4.0}, {"pair": "Os–Os", "distance_Å": 5.58, "neighbours": 1, "spins": "parallel", "J_meV": 2.5}, {"pair": "Os–Os", "distance_Å": 6.26, "neighbours": 4, "spins": "half opposed", "J_meV": {"from": -0.47, "to": 0.42}}, {"pair": "Os–Os", "distance_Å": 8.62, "neighbours": 1, "spins": "opposed", "J_meV": -5.2}, {"pair": "Os–Os", "distance_Å": 8.62, "neighbours": 1, "spins": "parallel", "J_meV": -1.5}]}, "structure": {"cell": {"a": 7.198, "b": 5.419, "c": 11.087}, "sites": [["Sr", "4c", 0.0121, 0.25, 0.219], ["Sr", "4c", 0.3396, 0.25, 0.9169], ["Os", "4c", 0.3253, 0.25, 0.561], ["O", "4a", 0, 0, 0], ["O", "4c", 0.2151, 0.25, 0.3969], ["O", "4c", 0.4618, 0.25, 0.7064], ["O", "8d", 0.1678, 0.0019, 0.611]], "relaxed_in": "r²SCAN", "starting_structure": "a calculated one from the Materials Cloud three-dimensional crystals database, as copied in the data set Massive Atomic Diversity"}, "ground_state": {"method": "r²SCAN", "program": "dft", "energy_above_hull_meV_per_atom": 18, "magnetic_order": "antiferromagnetic"}, "notes_on_the_results": {"notes": ["With all its spins parallel, the crystal lies 57 meV per spin above this order in r²SCAN, which is far more than in the model. So its spins don't follow the model, and none of these values can be relied on.", "In this calculation it is an insulator, with a gap of 0.17 eV. That is judged on a k-mesh, between whose points so narrow a gap may close. The moments on O2 (0.11 μB), O3 (0.15 μB) and O4 (0.15 μB) count as induced, and not as spins.", "All of one atom's couplings add up to: Os +78.2 meV. In such a sum each counts as positive where it favours this order. The model fades them out between 7 and 14 Å, and each sum is of the faded ones, though the chief couplings are given whole. Pairs that the crystal's symmetry relates have different couplings in this order, which no Heisenberg model on a rigid lattice would give. One cause may be that the order strains the cell, so that the pairs' lengths differ from those listed by up to 0.06 Å. The couplings are therefore averaged for all but the magnons, and then add up to: Os +9.52 meV. In the model, parallel spins lie 16 meV per spin above this order, with the structure held.", "Cooled in UppASD, the model ends in a spiral or canted state, 1.5 meV per spin below this order. That gain is 24.5% of the cooled state's energy. In that state the Os–Os pairs at 3.94 Å that are opposed in this order have a mean cosine of +0.16, and the Os–Os pairs at 8.62 Å that are parallel in this order have a mean cosine of −0.48.", "In a classical Monte Carlo (UppASD) the cooled state orders at 22 K, against 47 K in mean field. Since that state isn't the collinear order that was calculated, neither of its temperatures is given as a value. Couplings from small turns may not hold so far from the calculated order, so they suggest only that turning some spins would lower it. In one direction its order has next to no stiffness, since its layers or chains are hardly coupled or since couplings cancel, and a lone layer or chain of such spins never quite orders. So the Monte Carlo's figure is only an estimate: the temperature at which the order spreads across the finite sample that was simulated, or across one of its layers. Whether and where the real crystal orders would depend on its anisotropy and on quantum fluctuations, which are left out.", "The remaining notes are on the crystal's structure and ground state.", "The crystal lies 18 meV per atom above another structure of this formula, one from our own calculations in space group C2/m.", "In its magnetic order, a distortion strains the crystal by up to 0.2% and shifts atoms by up to 0.06 Å, which is averaged out in the structure that is given.", "Without a U, the gap in r²SCAN of a compound with moments on an open d shell can be several times too narrow."]}, "run_times": {"this_property": ["r²SCAN single point (64 atoms, 3×3×3 k-mesh, spin-polarised, light settings): 38 s on 16 vCPUs (AMD EPYC).", "r²SCAN single point with exchange couplings (64 atoms, 45 k-points, spin-polarised): 61 min on 32 vCPUs (AMD EPYC).", "UppASD, classical Heisenberg Monte Carlo temperature scan with the model's ground state and spin waves (8 spins and 432 couplings per cell, supercells of some thousands of spins): 50 s on 16 vCPUs (AMD EPYC).", "Together these used 33 vCPU-hours."]}}